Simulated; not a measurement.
{"material": "amorphous In₃₈Zn₃₆Ga₂₆ oxide", "family": "amorphous oxide semiconductors", "design": {"base": "In", "second": "Zn", "second_percent": 36, "third": "Ga", "third_percent": 26, "fourth": null, "fourth_percent": 0}, "nominal_atomic_percent": {"Ga": 11.21, "In": 16.38, "O": 56.9, "Zn": 15.52}, "method": "One cell of this glass, which learned potentials quenched from the melt and DFT then relaxed. One cell's values scatter about the glass's. Springs kept the hot anions from pairing. So fast a quench leaves more disorder than a real glass has, and the composition may really crystallise or unmix. VASP then calculated the cells in r²SCAN+rVV10 at one k-point, without spin. A cell counts as relaxed if no force is over 0.15 eV/Å. A learned potential proposes how the ions follow a strain or a field, and directions in which it slides are pinned. That can leave one cell's modulus a fifth too high. The moduli are Voigt's averages, an upper bound. Neighbours are counted within 1.32 times the cation's usual distance to its three nearest anions, and their means are over the cations. The mean bond length averages each kind of bond's median. The formation energy is from the elements' crystals and molecules, whose runs had their own cutoff and k-meshes, with no correction. The electrons' responses are plain r²SCAN's. ε∞ is from our DFT code, by perturbation theory on a 3×3×3 mesh, with the cells as VASP had relaxed them. The ions' part of κ is VASP's, with Born charges from a finite field at one k-point. The spectrum is VASP's, of independent electrons on a 3×3×3 mesh, with the empty bands raised by HSE06's shift. Tauc's line is fitted where α is 30,000 to 200,000 per cm, and no gap is given where it ends well below the cells' lowest transitions. The index is at 633 nm, from our DFT code's ε∞, with that spectrum's dispersion.", "check_against_measurements": {"summary": "Against measurements on dense films and bulk glasses of oxides and oxynitrides, this method's mean error, and its root-mean-square error in a change, were: density 1% low and 5% (45 cases); Young's modulus 18% low and 21% (29 cases); index 1% high and 3% (34 cases); dielectric constant κ 3% low and 37% (76 cases); Tauc gap 13% low and 23% (31 cases, and 1 with no value). Over amorphous materials of all sorts, they were 1% high and 2% for 50 bond lengths, and 1% high and 13% for 53 coordination numbers. No formation energy or thermal conductivity was compared. Those cases had ε∞ from VASP's finite field at one k-point, so the index and κ with our DFT code's ε∞ haven't been compared with measurements.", "properties": {"density": {"bar": "met", "least_change_taken_as_resolved": "12%"}, "Young's modulus": {"bar": "missed, with an error in a change of 21% (23% among films), against a bar of 11% and 64% for predicting no change", "least_change_taken_as_resolved": "26%"}, "refractive index": {"bar": "missed, with an error in a change of 4.1% among films, against a bar of 3.5% and 19% for predicting no change", "least_change_taken_as_resolved": "7%"}, "dielectric constant κ": {"bar": "missed, with an error in a change of 37% (45% among films), against a bar of 15% and 90% for predicting no change", "least_change_taken_as_resolved": "57%"}, "mean bond length": {"bar": "missed, with an error in a change of 2.7% among films, against a bar of 2% and 22% for predicting no change", "least_change_taken_as_resolved": "4%"}, "mean coordination number": {"bar": "missed, with an error in a change of 13% (15% among films), against a bar of 10% and 69% for predicting no change", "least_change_taken_as_resolved": "17%"}}}, "atoms_in_the_cell": {"Ga": 11, "In": 17, "O": 58, "Zn": 16}, "density_g_per_cm3": 6.009, "youngs_modulus_gpa": 105.998, "mean_coordination": 4.864, "mean_bond_length_angstrom": 2.045, "formation_energy_ev_per_atom": -1.763, "static_dielectric_constant": 14.511, "refractive_index": 2.094, "bulk_modulus_gpa": 105.358, "shear_modulus_gpa": 39.78, "electronic_dielectric_constant": 4.155, "hse06_gap_between_levels_at_gamma_ev": 2.39, "failures": [], "structure_from_the_learned_potential": {"cubic_cell_side_angstrom": 10.921, "positions_angstrom": {"Ga": [[4.111, 8.219, 10.432], [0.282, 9.308, 2.783], [7.433, 5.805, 7.127], [9.938, 6.025, 9.318], [7.205, 2.49, 0.624], [4.119, 7.86, 5.87], [9.214, 0.467, 1.358], [9.305, 4.854, 0.953], [0.271, 0.34, 7.773], [5.662, 2.348, 8.668], [5.296, 0.051, 5.048]], "In": [[1.348, 2.145, 1.797], [3.4, 10.31, 2.397], [1.226, 10.55, 10.524], [8.674, 4.055, 4.305], [7.85, 0.234, 9.36], [9.704, 8.783, 7.172], [4.199, 2.004, 0.073], [6.202, 6.47, 3.699], [3.159, 7.008, 2.566], [10.339, 2.66, 9.658], [2.589, 2.424, 7.888], [5.773, 3.329, 5.466], [2.006, 10.499, 5.31], [3.782, 10.234, 8.013], [5.865, 5.536, 0.089], [1.959, 5.033, 10.7], [4.298, 5.223, 8.394]], "O": [[6.708, 4.451, 3.897], [3.903, 6.166, 6.575], [4.51, 7.624, 4.111], [7.644, 4.09, 6.441], [9.37, 6.513, 0.081], [1.107, 3.346, 3.423], [6.2, 1.37, 10.375], [7.507, 7.721, 2.738], [4.064, 1.29, 8.902], [7.585, 4.319, 0.499], [0.016, 9.658, 8.722], [2.449, 4.257, 8.848], [4.773, 3.376, 7.284], [8.712, 1.797, 10.564], [7.87, 9.294, 8.234], [5.172, 3.776, 9.919], [6.923, 6.963, 5.769], [3.837, 6.349, 10.21], [9.419, 2.172, 5.125], [6.313, 6.056, 8.574], [10.082, 4.397, 8.454], [8.954, 6.722, 7.842], [8.293, 10.113, 0.336], [9.63, 1.288, 8.039], [6.536, 1.439, 4.924], [2.701, 8.817, 6.569], [6.938, 1.4, 7.783], [0.759, 6.681, 9.596], [9.586, 4.983, 2.702], [6.245, 7.584, 0.024], [1.984, 9.097, 3.63], [2.04, 6.119, 4.191], [5.216, 9.505, 6.228], [4.885, 5.748, 2.028], [10.555, 7.811, 3.653], [5.281, 10.6, 3.223], [5.498, 2.515, 1.718], [9.757, 10.462, 2.995], [1.089, 1.481, 9.283], [1.491, 6.175, 1.51], [8.073, 1.719, 2.15], [3.705, 8.576, 1.277], [1.918, 3.264, 6.096], [10.395, 4.882, 5.181], [0.572, 9.125, 1.002], [8.51, 9.46, 5.484], [5.095, 9.042, 9.077], [2.07, 0.798, 3.422], [10.874, 4.002, 0.277], [2.579, 9.179, 9.559], [2.881, 3.445, 1.01], [2.815, 0.589, 0.764], [2.06, 0.423, 7.273], [0.364, 7.373, 6.799], [3.761, 0.849, 5.536], [0.01, 0.94, 0.825], [4.045, 3.755, 4.315], [10.893, 10.49, 5.987]], "Zn": [[8.762, 8.35, 3.939], [6.729, 7.962, 9.103], [4.368, 3.927, 2.422], [10.528, 5.522, 6.895], [6.403, 1.267, 2.951], [0.249, 3.052, 5.172], [7.487, 8.581, 1.073], [1.443, 8.107, 8.339], [0.241, 7.357, 0.511], [6.971, 8.834, 6.458], [0.55, 5.244, 3.161], [2.8, 2.285, 4.491], [0.983, 7.489, 5.004], [2.871, 4.922, 5.457], [8.406, 2.241, 6.85], [9.437, 0.239, 4.805]]}}, "structure_relaxed_by_dft": {"cubic_cell_side_angstrom": 10.905, "positions_angstrom": {"Ga": [[4.124, 8.221, 10.424], [0.282, 9.277, 2.792], [7.425, 5.782, 7.106], [9.906, 6.047, 9.302], [7.193, 2.485, 0.617], [4.118, 7.849, 5.853], [9.204, 0.455, 1.356], [9.291, 4.857, 0.944], [0.264, 0.333, 7.756], [5.646, 2.334, 8.654], [5.308, 0.069, 5.062]], "In": [[1.329, 2.173, 1.79], [3.402, 10.301, 2.397], [1.224, 10.54, 10.505], [8.646, 4.013, 4.273], [7.825, 0.21, 9.345], [9.697, 8.76, 7.158], [4.192, 1.997, 0.087], [6.195, 6.463, 3.674], [3.147, 7.002, 2.566], [10.309, 2.666, 9.621], [2.577, 2.426, 7.879], [5.753, 3.329, 5.456], [2.007, 10.511, 5.301], [3.784, 10.222, 8.006], [5.849, 5.523, 0.088], [1.951, 5.038, 10.686], [4.287, 5.213, 8.387]], "O": [[6.687, 4.443, 3.883], [3.893, 6.165, 6.579], [4.514, 7.633, 4.09], [7.618, 4.057, 6.432], [9.334, 6.544, 0.094], [1.11, 3.361, 3.426], [6.18, 1.335, 10.372], [7.534, 7.667, 2.712], [4.041, 1.287, 8.9], [7.576, 4.315, 0.467], [0.012, 9.636, 8.719], [2.431, 4.264, 8.831], [4.752, 3.373, 7.275], [8.693, 1.788, 10.526], [7.868, 9.273, 8.215], [5.166, 3.762, 9.908], [6.901, 6.943, 5.745], [3.823, 6.349, 10.194], [9.405, 2.148, 5.094], [6.3, 6.039, 8.557], [10.053, 4.409, 8.445], [8.928, 6.729, 7.82], [8.323, 10.07, 0.309], [9.605, 1.287, 8.003], [6.56, 1.451, 4.927], [2.684, 8.808, 6.545], [6.904, 1.36, 7.766], [0.752, 6.675, 9.593], [9.555, 4.97, 2.696], [6.249, 7.557, 0.023], [1.991, 9.08, 3.645], [2.045, 6.131, 4.201], [5.2, 9.5, 6.239], [4.872, 5.75, 2.019], [10.56, 7.766, 3.664], [5.272, 10.599, 3.235], [5.488, 2.52, 1.723], [9.714, 10.408, 2.991], [1.076, 1.484, 9.273], [1.484, 6.169, 1.516], [8.078, 1.727, 2.152], [3.698, 8.572, 1.284], [1.9, 3.264, 6.096], [10.35, 4.858, 5.172], [0.586, 9.124, 1.007], [8.491, 9.435, 5.477], [5.122, 9.068, 9.083], [2.056, 0.799, 3.421], [10.859, 3.997, 0.274], [2.586, 9.175, 9.543], [2.874, 3.449, 0.999], [2.803, 0.592, 0.771], [2.058, 0.427, 7.259], [0.377, 7.351, 6.802], [3.766, 0.881, 5.533], [0.011, 0.944, 0.834], [4.036, 3.764, 4.319], [10.877, 10.442, 5.972]], "Zn": [[8.759, 8.325, 3.931], [6.731, 7.939, 9.084], [4.344, 3.932, 2.423], [10.554, 5.503, 6.88], [6.403, 1.267, 2.946], [0.24, 3.032, 5.168], [7.599, 8.477, 1.018], [1.459, 8.087, 8.331], [0.25, 7.357, 0.519], [6.953, 8.811, 6.452], [0.516, 5.283, 3.211], [2.784, 2.304, 4.469], [1.045, 7.545, 5.025], [2.847, 4.924, 5.462], [8.365, 2.21, 6.817], [9.407, 0.222, 4.798]]}}, "run_times": ["r²SCAN response to a field in our DFT code, 4 runs (100 to 102 atoms): 27 to 29 s each on one H100."]}